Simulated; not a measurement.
{"title": "HCl replacing NH₂ on (*O)₃Si(NH₂), on α-cristobalite SiO₂(101) with 4.9 NH₂ per nm²", "sort": "exchange of an end group", "process": "chemical etching, by neutral molecules or atoms in a vacuum, with no ions, light or solvent", "equation": "(*O)₃Si(NH₂) + HCl(g) → (*O)₃SiCl + NH₃(g)", "notation": "A star marks an atom that is bound to the rest of the solid, a dot a dangling bond, and (g) one molecule or atom in the gas.", "surface": "α-cristobalite SiO₂(101) with 4.9 NH₂ per nm².", "molecules": ["HCl, hydrogen chloride"], "series": [{"series": "A molecule breaks one of a surface atom's bonds (the proton's relay: none; the surface: α-cristobalite SiO₂(101) with 4.9 NH₂ per nm²; the site: 1; the bond: to NH₂; the atom's end groups: (NH₂); the atom's bonds to the solid: 3)", "what_changes": "the etchant", "here": "HCl"}, {"series": "A molecule breaks one of a surface atom's bonds (the etchant: HCl; the proton's relay: none; the atom's end groups: (NH₂); the atom's bonds to the solid: 3; the kind of bond: an end group's)", "what_changes": "the surface and its site", "here": "α-cristobalite SiO₂(101) with 4.9 NH₂ per nm²; site 1; (*O)₃Si(NH₂); bond to NH₂"}], "method": {"slab": "The slab was cut from the bulk crystal, with two sheets of tetrahedra. Its lowest layers are held at the bulk's places, and their cut bonds are capped with H. Its top was annealed with the learned potential PET-MAD-S 1.6, and r²SCAN+rVV10 then chose among several forms. For this record DFT relaxed all but the 40 held atoms of the slab's 120 (Si₃₂N₈H₂₄O₅₆), in a periodic cell of 12.86 by 12.86 Å at 99° (1.63 nm²) that is 25 Å high. The cell's sides and the held atoms' places were set beforehand, with our DFT code, another plane-wave PAW code.", "dft": "Plane-wave PAW DFT in VASP 6.6.1, with a cutoff of 500 eV, the Γ point alone, Gaussian smearing of 0.01 eV and a dipole correction. Each gas is one molecule in a box, at the same cutoff. The PAW datasets are VASP's Cl_h, H_GW, N_GW_new, O_GW_new and Si, whose projectors are applied in real space on slabs. Structures were converged on r²SCAN+rVV10's own forces, to 0.03 eV/Å unless a doubt says otherwise, by our optimiser, in which a learned potential only chooses the next point. Each energy is then a single point from a fresh start, with its total moment held at a whole number. Where a closed shell on a slab had orbitals that polarise easily, or a narrow gap, a start with opposed moments was tried too, and a triplet if that won, if the gap was narrow or, in r²SCAN+rVV10, if one atom had filled and empty levels close together. A molecule with a small gap was tried at other total moments. Other methods began from r²SCAN+rVV10's moments, and on a slab kept an open shell's total. The lowest state is given, and that search can miss a lower one. The values in HSE06-D3(BJ), rev-vdW-DF2 and RPBE are such single points on r²SCAN+rVV10's structures, and not those methods' own minima or saddles. RPBE has no dispersion term, so can put a state that dispersion binds, as it does a large adsorbed molecule, far too high. Short launches in RPBE start each run, seed its spins, and print the charges of r²SCAN+rVV10's orbitals, which they then hold still. Their energies and forces, of which VASP can warn, aren't used. HSE06's exact exchange is on VASP's coarser grid (PRECFOCK = Fast), which by an estimate puts about 1% of such cases off by 0.02 to 0.05 eV, or over 10% of a small value.", "search": "Paths were searched with the potential PET-MAD (PET-MAD-S 1.6, learned from r²SCAN without spin), with D3(BJ) added. From 1 choice of reacting atoms it relaxed 166 poses with the bonds half made, tried to climb from 20 of them to saddles, and drove the bonds from 16 other starts, and found 29 paths, repeats included. 4 of the lowest paths were then tried in DFT. Each saddle has a negative curvature in DFT, and was followed down on both sides. A lower path, or another reaction altogether, may exist. Any barrier between the gas and the path's start wasn't searched for in DFT. Beside those counts, a second search from 28 new starts, with another learned potential, offered DFT one further path. The lowest product was also sought by a second search, from new starts. Adsorbed forms were then sought again, by 226 relaxations on PET-MAD, this time also keeping those in which a proton passes to a base. Some began on the nearby NH₂ groups, which was only tried for hydrogen halides. DFT relaxed 4 of the new forms, which gave the adsorbed complex. ", "clusters": "A value “on a cluster” is the slab's in HSE06-D3(BJ), plus the named method's less HSE06-D3(BJ)'s on H11ClN2O3Si2, which is cut from each structure around the reacting atoms, with H on its 6 cut bonds. A gas is its own cluster. Those runs are PySCF's, all-electron and scalar-relativistic (X2C), with density fitting and no counterpoise correction. The functionals are in x2c-TZVPPall with added diffuse functions, and the VV10 and rVV10 terms are evaluated on densities that were converged without them. CCSD(T) is on restricted Hartree–Fock orbitals in x2c-TZVPPall, with a frozen core, and without the empty natural orbitals that MP2 and HSE06 hardly fill. MP2 adds those orbitals and the step to x2c-QZVPPall with diffuse functions, without extrapolating. Whatever the cluster leaves out, such as most of a molecule's binding by dispersion, stays the hybrid's. As a test of the cut, the change from r²SCAN+rVV10 to HSE06-D3(BJ) in the reaction energy differs by 0.02 eV between cluster and slab, or 7% of that value. In six steps of deposition, ωB97M-V's values on a cluster lay a mean 0.07 eV (6%) from its values on the whole slab in our DFT code, mostly binding more, and 0.19 eV (25%) for one adsorption.", "zero_point_terms": "They are harmonic, from the vibrations of 9 atoms at and around the reacting bonds, with all the others held. DFT's are from central differences of 0.03 Å, which soften the turning of an X–H, so that a free H₂'s or HF's reads up to about 200i cm⁻¹. "}, "known_errors": ["Where 17 saddles from the same search were set against experiments, mostly for small molecules on silicon and metals, r²SCAN+rVV10's energy from the gas was off by 0.38 eV on average (70% of their mean size), and too low in 16. Against seven measured activation energies of eliminations from silanes, halodisilanes and germanes in the gas, r²SCAN+rVV10 with zero-point terms was off by 0.18 eV on average (8%), and missed our mark on the changes between like reactions (0.28 eV off, or about 100% of their mean size). On those molecules ωB97M-V (7%) and CCSD(T) (5%) met our marks. The highest step of one atom's removal didn't predict the measured activation energies of eight whole etches of Si and SiO₂, and missed our mark. Three of those, all by halogens or their atoms, had a stage for which no path to a stable product was found, and the other five were off by 0.8 eV on average (about 80%). These checks, and any counts of repeated searches, are from calculations in our DFT code, another code. The quickest 26 of 28 steps that were searched afresh in both codes had the same sort of outcome, though in one a search found only a part of the path. Their r²SCAN+rVV10 barriers and other energies differed by a mean 0.018 eV (under 2%), and by at most 0.05 eV but for two reaction energies (0.13 and 0.28 eV), whose searches probably found different products. The other 2 weren't compared.", "In a random 44 steps with a whole barrier, a harder search from another seed moved that by a mean 0.04 eV (3%), and lowered no highest saddle by over 0.05 eV, but in two it found only a barrier 0.3 or 0.5 eV (5 or 48%) higher. Of eight with a partial or stray path, it lowered one by 1.05 eV (75% of those barriers' mean). Of 11 with no barrier, it gave a saddle in one. ", "Energies are electronic ones, extrapolated to no smearing, with no zero-point, thermal or entropy terms and no spin–orbit coupling. They hold for this slab and coverage, and the slab's size wasn't varied for this case.", "A lower adsorbed form may still lie nearby. "], "doubts": ["Some of these results are doubtful; see the notes after them."], "reacting_bonds": {"mechanism_searched": "The reacting Si atom gains Cl, and the N atom from which it parts gains H.", "site_and_mechanism": "directly", "bonds_to_form": ["Si81–Cl121", "N109–H122"], "bonds_to_break": ["Cl121–H122", "Si81–N109"]}, "outcome": "Two saddles were found on the path. ", "values": [{"quantity": "barrier, for a later part of the step", "definition": "The energy of saddle 1 less that of the adsorbed complex. It's the path's largest rise from a minimum to a later saddle. The path itself starts 0.21 eV above the latter, and no barrier between those two was calculated.", "eV": {"r²SCAN+rVV10": 0.82, "CCSD(T) on a cluster": 0.81, "HSE06-D3(BJ)": 0.84, "rev-vdW-DF2": 0.81, "RPBE": 0.89, "ωB97M-V on a cluster": 0.75}, "agreement": "The slab's 3 methods with dispersion span 0.03 eV, or 4% of r²SCAN+rVV10's value.", "zero_point_term_to_add_eV": {"r²SCAN+rVV10": 0.06}}, {"quantity": "saddle's energy from the gas, for a later part of the step", "definition": "The energy of saddle 1 less that of the reactants apart. It's negative where the saddle lies below the gas's level.", "eV": {"r²SCAN+rVV10": 0.05, "CCSD(T) on a cluster": 0.22, "HSE06-D3(BJ)": 0.06, "rev-vdW-DF2": 0.11, "RPBE": 0.54, "ωB97M-V on a cluster": 0.11}, "agreement": "The slab's 3 methods with dispersion agree on the sign, and span 0.06 eV. RPBE, without dispersion, has the same sign as r²SCAN+rVV10.", "zero_point_term_to_add_eV": {"r²SCAN+rVV10": 0.19}}, {"quantity": "reverse barrier, for a part of the step", "definition": "The energy of saddle 1 less that of the path's end. It's the largest such rise on the way back from the path's end.", "eV": {"r²SCAN+rVV10": 0.68, "CCSD(T) on a cluster": 0.8, "HSE06-D3(BJ)": 0.7, "rev-vdW-DF2": 0.68, "RPBE": 0.87, "ωB97M-V on a cluster": 0.7}, "agreement": "The slab's 3 methods with dispersion span 0.02 eV, or 3% of r²SCAN+rVV10's value.", "zero_point_term_to_add_eV": {"r²SCAN+rVV10": 0.08}}, {"quantity": "adsorption energy", "definition": "The energy of the adsorbed complex less that of the reactants apart. It's negative where the gas binds, and includes a proton's move to a base. Only places near the reacting sites were searched.", "eV": {"r²SCAN+rVV10": -0.78, "CCSD(T) on a cluster": -0.59, "HSE06-D3(BJ)": -0.78, "rev-vdW-DF2": -0.7, "RPBE": -0.35, "ωB97M-V on a cluster": -0.63}, "agreement": "The slab's 3 methods with dispersion agree on the sign, and span 0.08 eV, or 10% of r²SCAN+rVV10's value. RPBE, without dispersion, has the same sign as r²SCAN+rVV10.", "zero_point_term_to_add_eV": {"r²SCAN+rVV10": 0.13}}, {"quantity": "reaction energy", "definition": "The energy of the products apart less that of the reactants apart. It's negative where the step releases energy. The surface after was relaxed from this path's end, and may not be in its lowest form.", "eV": {"r²SCAN+rVV10": -0.32, "CCSD(T) on a cluster": -0.29, "HSE06-D3(BJ)": -0.34, "rev-vdW-DF2": -0.29, "RPBE": -0.33, "ωB97M-V on a cluster": -0.3}, "agreement": "The slab's 3 methods with dispersion agree on the sign, and span 0.05 eV, or 16% of r²SCAN+rVV10's value. RPBE, without dispersion, has the same sign as r²SCAN+rVV10.", "zero_point_term_to_add_eV": {"r²SCAN+rVV10": 0.07}}, {"quantity": "reaction energy before anything leaves", "definition": "The energy of the path's end less that of the reactants apart.", "eV": {"r²SCAN+rVV10": -0.63, "CCSD(T) on a cluster": -0.58, "HSE06-D3(BJ)": -0.64, "rev-vdW-DF2": -0.57, "RPBE": -0.32, "ωB97M-V on a cluster": -0.59}, "agreement": "The slab's 3 methods with dispersion agree on the sign, and span 0.07 eV, or 11% of r²SCAN+rVV10's value. RPBE, without dispersion, has the same sign as r²SCAN+rVV10.", "zero_point_term_to_add_eV": {"r²SCAN+rVV10": 0.11}}, {"quantity": "desorption energy of what leaves", "definition": "The energy of the products apart less that of the path's end. It includes the surface's relaxation afterwards, and no barrier to it was searched for.", "eV": {"r²SCAN+rVV10": 0.32, "CCSD(T) on a cluster": 0.29, "HSE06-D3(BJ)": 0.3, "rev-vdW-DF2": 0.29, "RPBE": 0.0, "ωB97M-V on a cluster": 0.29}, "agreement": "The slab's 3 methods with dispersion agree on the sign, and span 0.03 eV, or 9% of r²SCAN+rVV10's value.", "zero_point_term_to_add_eV": {"r²SCAN+rVV10": -0.05}}], "rate_constants": {"about": "log₁₀ of rates in s⁻¹ over one saddle at one site, by harmonic transition-state theory. Each takes its method's energies, and r²SCAN+rVV10's quantum vibrations of the atoms that the zero-point terms cover, with those under 50 cm⁻¹ raised to that. The spread is that of the methods with dispersion. It isn't the whole error, since tunnelling, other paths, anharmonic motion and the other atoms' entropy are left out. None is given where a barrier is too low for the theory, or from a molecule that the method binds by under 3kT. They haven't been checked against measurements, and aren't rates of growth or etching.", "tables": [{"of": "From the gas over saddle 1. It's for a free site and an ideal gas at 1 Torr, and holds while adsorbed molecules mostly desorb again. None is given where they would mostly fill the site. That saddle is only a later part's, and an earlier one may lie higher.", "rates": [{"celsius": 25, "log10_per_second": {"r²SCAN+rVV10": null, "CCSD(T) on a cluster": -4.3, "HSE06-D3(BJ)": null, "rev-vdW-DF2": -2.4, "RPBE": -9.7, "ωB97M-V on a cluster": -2.5}}, {"celsius": 250, "log10_per_second": {"r²SCAN+rVV10": 0.2, "CCSD(T) on a cluster": -1.5, "HSE06-D3(BJ)": 0.1, "rev-vdW-DF2": -0.4, "RPBE": -4.6, "ωB97M-V on a cluster": -0.5}, "spread_in_decades": 1.7}, {"celsius": 600, "log10_per_second": {"r²SCAN+rVV10": 1.0, "CCSD(T) on a cluster": 0.0, "HSE06-D3(BJ)": 0.9, "rev-vdW-DF2": 0.6, "RPBE": -1.9, "ωB97M-V on a cluster": 0.6}, "spread_in_decades": 1.0}]}, {"of": "From the adsorbed complex over saddle 1. That saddle is only a later part's, and an earlier one may lie higher. ", "rates": [{"celsius": 25, "log10_per_second": {"r²SCAN+rVV10": -2.3, "CCSD(T) on a cluster": -2.2, "HSE06-D3(BJ)": -2.5, "rev-vdW-DF2": -2.0, "RPBE": -3.5, "ωB97M-V on a cluster": -1.0}, "spread_in_decades": 1.5}, {"celsius": 250, "log10_per_second": {"r²SCAN+rVV10": 4.2, "CCSD(T) on a cluster": 4.3, "HSE06-D3(BJ)": 4.1, "rev-vdW-DF2": 4.4, "RPBE": 3.6, "ωB97M-V on a cluster": 5.0}, "spread_in_decades": 0.9}, {"celsius": 600, "log10_per_second": {"r²SCAN+rVV10": 7.7, "CCSD(T) on a cluster": 7.8, "HSE06-D3(BJ)": 7.6, "rev-vdW-DF2": 7.8, "RPBE": null, "ωB97M-V on a cluster": 8.1}, "spread_in_decades": 0.5}]}, {"of": "Backwards from the path's end over saddle 1. The molecule can desorb instead, so this doesn't rank gases by how readily they react. That saddle is only a later part's, and an earlier one may lie higher.", "rates": [{"celsius": 25, "log10_per_second": {"r²SCAN+rVV10": -1.5, "CCSD(T) on a cluster": -3.5, "HSE06-D3(BJ)": -1.8, "rev-vdW-DF2": -1.5, "RPBE": null, "ωB97M-V on a cluster": -2.0}, "spread_in_decades": 2.0}, {"celsius": 250, "log10_per_second": {"r²SCAN+rVV10": 3.6, "CCSD(T) on a cluster": 2.4, "HSE06-D3(BJ)": 3.4, "rev-vdW-DF2": 3.6, "RPBE": null, "ωB97M-V on a cluster": 3.3}, "spread_in_decades": 1.2}, {"celsius": 600, "log10_per_second": {"r²SCAN+rVV10": 6.2, "CCSD(T) on a cluster": 5.5, "HSE06-D3(BJ)": 6.1, "rev-vdW-DF2": 6.2, "RPBE": null, "ωB97M-V on a cluster": 6.1}, "spread_in_decades": 0.7}]}]}, "notes": ["In the adsorbed complex a proton is already shared or has passed to a base, and no other bond has changed. That is the lowest state found before the highest saddle.", "A separate search over sites and conformers found no product of this equation alone that lies more than 0.05 eV below this path's."], "states": {"about": "All of these are r²SCAN+rVV10's, unless a key names another method. An atom's number is its place in the cell, and a bonded neighbour is any atom within about 1.3 times the sum of the covalent radii, which at a saddle can be a mere contact. Energies count from the surface before the step, with any arriving gas far away. An imaginary wavenumber is from DFT's curvature along a direction that the optimiser's model gave, so its size is roughly a lower limit. Stiff vibrations are the harmonic ones above 1300 cm⁻¹, of the atoms around the reacting bonds alone. A slab's gap and edges are those of the whole thin slab at its k-points, surface states and underside included, so they aren't the material's own. Where a molecule has no bound empty level, its LUMO is a state of its box. The dipole is the whole cell's, and is positive where its positive end is on top. Bader's charges are from VASP's smooth valence density, in basins that critic2 found, and in tests lay up to 0.23 e from those of our DFT code (about 6% of Si's, and 10% of H's). ", "in_order": [{"state": "the surface before the step", "is": "a minimum", "lengths_Å": {"Si81–N109": 1.71}, "stiff_vibrations_per_cm": [1560, 3468, 3613], "bonded_neighbours_Å": {"Si81": "O78 1.62, O85 1.62, O57 1.63, N109 1.71", "N109": "H117 1.01, H113 1.02, Si81 1.71"}, "bader_charges_e": {"Si81": 3.21, "N109": -1.69}, "gap_eV": {"r²SCAN+rVV10": 5.43, "HSE06-D3(BJ)": 6.05}, "band_edges_from_the_vacuum_eV": {"r²SCAN+rVV10": {"highest_filled": -5.93, "lowest_empty": -0.5}, "HSE06-D3(BJ)": {"highest_filled": -6.7, "lowest_empty": -0.64}}, "dipole_e_Å": 1.29}, {"state": "the arriving gas", "is": "a molecule of HCl", "lengths_Å": {"Cl121–H122": 1.28}, "stiff_vibrations_per_cm": [2979], "bonded_neighbours_Å": {"Cl121": "H122 1.28", "H122": "Cl121 1.28"}, "bader_charges_e": {"Cl121": -0.3, "H122": 0.3}, "homo_lumo_gap_eV": {"r²SCAN+rVV10": 7.79, "HSE06-D3(BJ)": 8.3}}, {"state": "the adsorbed complex", "is": "a minimum off the path, the lowest that was found before the step's heavy atoms react, which may lie at another site", "energy_eV": -0.78, "lengths_Å": {"Cl121–H122": 1.83, "H122–N110": 1.11, "Cl121–H113": 2.25}, "stiff_vibrations_per_cm": [1574, 2064, 3298, 3550], "bonded_neighbours_Å": {"H113": "N109 1.03", "Cl121": "none", "H122": "N110 1.11"}, "bader_charges_e": {"N110": -1.58, "H113": 0.48, "Cl121": -0.77, "H122": 0.54, "sum over the atoms from the gas": -0.23}, "gap_eV": {"r²SCAN+rVV10": 4.74, "HSE06-D3(BJ)": 5.3}, "dipole_e_Å": 0.39, "other_bonds_since_the_reactants": "N110–H122 formed"}, {"state": "the path's start", "is": "a minimum", "energy_eV": -0.57, "lengths_Å": {"Si81–Cl121": 3.94, "N109–H122": 1.14, "Cl121–H122": 1.74, "Si81–N109": 1.79}}, {"state": "saddle 1", "is": "a saddle", "energy_eV": 0.05, "lengths_Å": {"Si81–Cl121": 2.62, "N109–H122": 1.03, "Cl121–H122": 2.21, "Si81–N109": 1.87}, "angles_deg": {"H122–Cl121–Si81": 59, "N109–Si81–Cl121": 75, "Cl121–H122–N109": 116, "Si81–N109–H122": 108}, "stiff_vibrations_per_cm": [1367, 1604, 1623, 3134, 3305, 3436], "bonded_neighbours_Å": {"Si81": "O78 1.61, O85 1.61, O57 1.66, N109 1.87, Cl121 2.62", "N109": "H117 1.02, H122 1.03, H113 1.04, Si81 1.87", "Cl121": "Si81 2.62", "H122": "N109 1.03"}, "bader_charges_e": {"Si81": 3.18, "N109": -1.55, "Cl121": -0.79, "H122": 0.53}, "gap_eV": {"r²SCAN+rVV10": 4.73, "HSE06-D3(BJ)": 5.39}, "dipole_e_Å": 0.65}, {"state": "intermediate 1", "is": "a minimum", "energy_eV": -0.13, "lengths_Å": {"Si81–Cl121": 2.19, "N109–H122": 1.01, "Cl121–H122": 2.62, "Si81–N109": 2.03}}, {"state": "saddle 2", "is": "a saddle", "energy_eV": -0.07, "lengths_Å": {"Si81–Cl121": 2.11, "N109–H122": 1.01, "Cl121–H122": 2.79, "Si81–N109": 2.44}, "angles_deg": {"H122–Cl121–Si81": 70, "N109–Si81–Cl121": 76, "Cl121–H122–N109": 81, "Si81–N109–H122": 103}, "stiff_vibrations_per_cm": [1633, 1644, 3427, 3555, 3567], "bonded_neighbours_Å": {"Si81": "O57 1.62, O85 1.62, O78 1.64, Cl121 2.11", "N109": "H122 1.01, H113 1.02, H117 1.02", "Cl121": "Si81 2.11", "H122": "N109 1.01"}, "bader_charges_e": {"Si81": 3.17, "N109": -1.26, "Cl121": -0.78, "H122": 0.42}, "gap_eV": {"r²SCAN+rVV10": 5.05, "HSE06-D3(BJ)": 5.71}, "dipole_e_Å": 1.02}, {"state": "the path's end", "is": "a minimum", "energy_eV": -0.63, "lengths_Å": {"Si81–Cl121": 2.06, "N109–H122": 1.01, "Cl121–H122": 4.4, "Si81–N109": 4.75}, "stiff_vibrations_per_cm": [1639, 1654, 3430, 3551, 3574], "bonded_neighbours_Å": {"Si81": "O78 1.61, O57 1.61, O85 1.61, Cl121 2.06", "N109": "H122 1.01, H113 1.02, H117 1.02", "Cl121": "Si81 2.06", "H122": "N109 1.01"}, "bader_charges_e": {"Si81": 3.18, "N109": -1.27, "Cl121": -0.77, "H122": 0.42}, "gap_eV": {"r²SCAN+rVV10": 5.24, "HSE06-D3(BJ)": 5.91}, "dipole_e_Å": 0.86}, {"state": "the surface after the step", "is": "a minimum", "lengths_Å": {"Si81–Cl121": 2.06}, "bonded_neighbours_Å": {"Si81": "O78 1.61, O85 1.61, O57 1.61, Cl121 2.06", "Cl121": "Si81 2.06"}, "bader_charges_e": {"Si81": 3.19, "Cl121": -0.77}, "gap_eV": {"r²SCAN+rVV10": 5.25, "HSE06-D3(BJ)": 5.88}, "band_edges_from_the_vacuum_eV": {"r²SCAN+rVV10": {"highest_filled": -5.91, "lowest_empty": -0.66}, "HSE06-D3(BJ)": {"highest_filled": -6.68, "lowest_empty": -0.8}}, "dipole_e_Å": 0.95}, {"state": "the leaving gas", "is": "a molecule of NH₃", "lengths_Å": {"N109–H122": 1.01}, "stiff_vibrations_per_cm": [1662, 1662, 3443, 3565, 3565], "bonded_neighbours_Å": {"N109": "H122 1.01, H113 1.01, H117 1.01", "H122": "N109 1.01"}, "bader_charges_e": {"N109": -1.2, "H122": 0.39}, "homo_lumo_gap_eV": {"r²SCAN+rVV10": 6.21, "HSE06-D3(BJ)": 6.76}}]}, "structures": {"about": "Positions in Å of the reacting groups and the atoms that hold them, with the vacuum along +z. The minima and saddles are r²SCAN+rVV10's. The slab is periodic in its plane, so two bonded atoms may be printed a cell apart.", "the path's start": "O57 5.30 11.06 11.62; O78 3.81 13.08 12.41; Si81 5.14 12.26 12.68; O85 6.44 13.19 12.83; N109 4.99 11.45 14.28; H113 4.72 10.47 14.18; H117 5.88 11.46 14.77; Cl121 3.22 12.87 16.06; H122 4.25 11.99 14.97", "saddle 1": "O57 5.33 11.05 11.73; O78 3.78 12.88 12.42; Si81 5.17 12.23 12.89; O85 6.52 13.11 12.82; N109 5.45 11.01 14.28; H113 5.15 10.03 14.10; H117 6.46 10.96 14.39; Cl121 4.55 13.55 15.07; H122 5.05 11.40 15.14", "saddle 2": "O57 5.44 11.06 11.94; O78 3.89 13.06 12.37; Si81 5.22 12.31 12.96; O85 6.32 13.50 12.88; N109 7.12 11.54 14.28; H113 7.16 10.59 14.63; H117 7.96 11.70 13.73; Cl121 4.37 11.82 14.82; H122 7.12 12.17 15.07", "the path's end": "O57 5.33 11.06 11.73; O78 3.82 13.10 12.39; Si81 5.15 12.28 12.76; O85 6.44 13.24 12.84; N109 9.03 11.40 15.35; H113 9.95 11.40 14.92; H117 8.38 11.74 14.66; Cl121 4.93 11.52 14.66; H122 9.04 12.07 16.12"}, "notes_on_the_results": {"doubts": ["Its top sheet keeps the crystal's tilts. In r²SCAN+rVV10 another pattern of tilts is lower, by 9 meV for each NH₂.", "At the path's start Cl121–H122 parted already. No saddle was located for that, and one may lie higher.", "Another proposed path, which might be lower, came to nothing in DFT. The path has a hump, at which no saddle was found."]}, "run_times": ["search for the step's paths with the learned potential PET-MAD and D3(BJ) (122 atoms): 4,465 s on 16 vCPUs (AMD EPYC).", "starts for a second search with the learned potential PET-MAD and D3(BJ) (122 atoms): 371 s on 8 vCPUs (AMD EPYC).", "searches for saddles and their ends with a learned potential, and not DFT (122 atoms): 58 s on one shared H100.", "single points on a second search's paths with the learned potential PET-MAD and D3(BJ) (122 atoms): 148 s on 4 vCPUs (AMD EPYC).", "search for the lowest product with the learned potential PET-MAD and D3(BJ) (122 atoms): 212 s on 16 vCPUs (Intel Xeon).", "first guesses at the step's saddles with the learned potential PET-MAD and D3(BJ) (122 atoms): 238 s on 16 vCPUs (Intel Xeon).", "relaxations with a learned potential, and not DFT (118 atoms): 22 s on one shared H100.", "checks of the proposed structures with the learned potential PET-MAD and D3(BJ) (122 atoms): 35 s on 8 vCPUs (AMD EPYC).", "search for adsorbed complexes with the learned potential PET-MAD and D3(BJ), 4 runs (122 atoms): 588 to 1,219 s each on 16 vCPUs (AMD EPYC, Intel Xeon).", "single points of a molecule or a capped cluster in HSE06-D3(BJ), ωB97M-V, r²SCAN+rVV10, in a triple-zeta basis, in PySCF, 8 runs (2 to 19 atoms): 6 to 129 s each on 8 vCPUs (AMD EPYC, Intel Xeon).", "CCSD(T) of a molecule or a capped cluster in a triple-zeta basis, with MP2 in a quadruple-zeta one, in PySCF, 6 runs (15 to 19 atoms): 183 to 700 s each on 16 vCPUs (AMD EPYC, Intel Xeon).", "CCSD(T) of a molecule or a capped cluster in a triple-zeta basis, with MP2 in a quadruple-zeta one, in PySCF, 2 runs (2 to 4 atoms): 8 to 11 s each on 8 vCPUs (AMD EPYC, Intel Xeon)."]}